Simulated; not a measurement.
{"formula": "ZnBe2Cl6", "space_group": "C2/c", "property": "Bader charges", "method": {"name": "r²SCAN, with Bader's analysis of the density", "program": "our DFT code", "known_error": "In our tests on over 100 crystals, our DFT code's and VASP's mean charges of an element differed by 0.01 e in the median, and by about 0.3 e at most, in perchlorates, where our DFT code's match a calculation with all the electrons."}, "notes": ["Sites are numbered by element in the order of the structure's list, and are given only where an element's atoms differ by 0.05 e or more.", "A Bader charge is not an oxidation state: in a salt it's usually smaller, and in an alloy it also counts how the atoms share the space.", "Our own script averages the atoms' charges, and gives any maximum of the density on a bond between two like atoms of a non-metal or metalloid to those atoms.", "The remaining notes are on the crystal's structure and ground state.", "The gap of a halide in r²SCAN is typically 25 to 35% too narrow, by our tests."], "structure": {"cell": {"a": 12.336, "b": 12.627, "c": 5.787, "beta": 114.39}, "sites": [["Zn", "4e", 0, 0.2137, 0.25], ["Be", "8f", 0.2205, 0.4226, 0.331], ["Cl", "8f", 0.1064, 0.1064, 0.587], ["Cl", "8f", 0.12, 0.3034, 0.109], ["Cl", "8f", 0.1791, 0.4367, 0.6348]], "relaxed_in": "r²SCAN", "starting_structure": "a calculated one from the Alexandria database"}, "values": {"mean_charges_e": {"Zn": 1.2, "Be": 1.73, "Cl": -0.78}, "charges_of_unlike_sites_e": {"Cl1": -0.74, "Cl2": -0.72, "Cl3": -0.86}, "mean_basin_volumes_Å3": {"Zn": 12.3, "Be": 1.8, "Cl": 31.3}}, "ground_state": {"method": "r²SCAN", "program": "our DFT code", "energy_above_hull_meV_per_atom": 15, "magnetic_order": "none"}, "run_times": {"this_property": ["Our DFT code, r²SCAN single point with Bader charges (18 atoms, 90 k-points): 12 s on 16 vCPUs (Intel Xeon)."]}}